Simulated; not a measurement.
{"formula": "Bi4MnFe3O12", "space_group": "P1", "property": "electric field gradients and quadrupole couplings", "method": {"name": "r²SCAN+U (U = 1.7 eV on Mn and 2.5 eV on Fe)", "program": "dft", "known_error": "In our tests on 74 crystals, none a known magnet or with a U, 83 quadrupole couplings lay typically 10% from the measured ones, but small ones can be far off, and in four salts with nearly degenerate d orbitals Fe's Mössbauer splittings were mostly 1.6 to 3 times too large."}, "notes": ["The gradients are for atoms at rest. Vzz is the tensor's principal value of largest size. A coupling is the size of eQVzz/h, for the isotope's tabulated quadrupole moment Q (Stone, IAEA, INDC(NDS)-0833, 2021, and for Bi arXiv:2503.19488). A site's number counts its element's sites in the structure's order. The gradients are calculated with harder PAW data than usual, which can change the gradients at elements other than Bi by about a tenth.", "Spin–orbit coupling is left out, which can move the gradients at and beside Bi. In our tests it moved some heavy elements' by next to nothing, and Bi's in Bi₂Se₃ by over half.", "The gradients are those of the magnetic state, whose order, uneven filling of the orbitals or slight distortion can give a site a gradient or an asymmetry that the structure's symmetry forbids. Where it makes a site's atoms differ, the largest is given. An NQR line leaves out the hyperfine field of that order, which would split it.", "The remaining notes are on the crystal's structure and ground state.", "In our tests on oxides, the gap in r²SCAN with a U missed measured ones by 0.5 eV on average, and was about as often too wide as too narrow.", "r²SCAN+U can choose the wrong magnetic order, or give one to a crystal that really has none."], "caution": "Some of these results are doubtful; see the notes after them.", "structure": {"cell": {"a": 5.581, "b": 5.659, "c": 9.569, "alpha": 88.4, "beta": 73.52, "gamma": 60.9}, "sites": [["Bi", "1a", 0, 0, 0], ["Bi", "1a", -0.0013, 0.5124, 0.5019], ["Bi", "1a", 0.493, 0.2612, 0.7545], ["Bi", "1a", 0.5125, 0.7364, 0.2539], ["Mn", "1a", 0.8534, 0.0782, 0.3575], ["Fe", "1a", 0.3383, 0.323, 0.1134], ["Fe", "1a", 0.3346, 0.8403, 0.6125], ["Fe", "1a", 0.8312, 0.5876, 0.8629], ["O", "1a", 0.1218, 0.1301, 0.1957], ["O", "1a", 0.1501, -0.006, 0.4564], ["O", "1a", 0.1334, 0.6456, 0.7004], ["O", "1a", 0.1419, 0.1674, 0.7569], ["O", "1a", 0.144, 0.4839, 0.9661], ["O", "1a", 0.1613, 0.6285, 0.2645], ["O", "1a", 0.635, 0.4996, 0.4475], ["O", "1a", 0.6292, 0.6253, 0.7205], ["O", "1a", 0.6328, 0.9674, 0.9528], ["O", "1a", 0.6514, 0.0895, 0.2212], ["O", "1a", 0.6609, 0.9516, 0.5115], ["O", "1a", 0.6519, 0.4238, 0.0093]], "relaxed_in": "r²SCAN+U (U = 1.7 eV on Mn and 2.5 eV on Fe)", "starting_structure": "a calculated one from the Materials Project"}, "values": {"sites": {"Bi1": {"Vzz_1e21_V_per_m2": -36.3, "asymmetry": 0.17, "Vzz_axis": "at 32° to its shortest bond (to O)", "isotope": "209Bi", "quadrupole_coupling_size_MHz": 370, "highest_NQR_line_MHz": 61.6}, "Bi2": {"Vzz_1e21_V_per_m2": -31.3, "asymmetry": 0.25, "Vzz_axis": "at 36° to its shortest bond (to O)", "isotope": "209Bi", "quadrupole_coupling_size_MHz": 319, "highest_NQR_line_MHz": 52.9}, "Bi3": {"Vzz_1e21_V_per_m2": -37.5, "asymmetry": 0.13, "Vzz_axis": "at 38° to its shortest bond (to O)", "isotope": "209Bi", "quadrupole_coupling_size_MHz": 383, "highest_NQR_line_MHz": 63.7}, "Bi4": {"Vzz_1e21_V_per_m2": -26.4, "asymmetry": 0.17, "Vzz_axis": "at 24° to its shortest bond (to O)", "isotope": "209Bi", "quadrupole_coupling_size_MHz": 270, "highest_NQR_line_MHz": 44.8}, "Mn": {"Vzz_1e21_V_per_m2": -4.25, "asymmetry": 0.24, "isotope": "55Mn", "quadrupole_coupling_size_MHz": 33.9, "highest_NQR_line_MHz": 10.0}, "Fe1": {"Vzz_1e21_V_per_m2": -3.03, "asymmetry": 0.69}, "Fe2": {"Vzz_1e21_V_per_m2": 2.56, "asymmetry": 0.39}, "Fe3": {"Vzz_1e21_V_per_m2": 3.06, "asymmetry": 0.27}, "O1": {"Vzz_1e21_V_per_m2": 3.03, "asymmetry": 0.63, "isotope": "17O", "quadrupole_coupling_size_MHz": 1.88, "highest_NQR_line_MHz": 0.528}, "O2": {"Vzz_1e21_V_per_m2": -4.8, "asymmetry": 0.1, "isotope": "17O", "quadrupole_coupling_size_MHz": 2.97, "highest_NQR_line_MHz": 0.89}, "O3": {"Vzz_1e21_V_per_m2": -3.24, "asymmetry": 0.4, "isotope": "17O", "quadrupole_coupling_size_MHz": 2.01, "highest_NQR_line_MHz": 0.585}, "O4": {"Vzz_1e21_V_per_m2": -3.33, "asymmetry": 0.42, "isotope": "17O", "quadrupole_coupling_size_MHz": 2.06, "highest_NQR_line_MHz": 0.598}, "O5": {"Vzz_1e21_V_per_m2": -4.38, "asymmetry": 0.19, "isotope": "17O", "quadrupole_coupling_size_MHz": 2.71, "highest_NQR_line_MHz": 0.809}, "O6": {"Vzz_1e21_V_per_m2": -3.17, "asymmetry": 0.54, "isotope": "17O", "quadrupole_coupling_size_MHz": 1.96, "highest_NQR_line_MHz": 0.56}, "O7": {"Vzz_1e21_V_per_m2": 2.43, "asymmetry": 0.89, "isotope": "17O", "quadrupole_coupling_size_MHz": 1.51, "highest_NQR_line_MHz": 0.406}, "O8": {"Vzz_1e21_V_per_m2": -3.06, "asymmetry": 0.54, "isotope": "17O", "quadrupole_coupling_size_MHz": 1.9, "highest_NQR_line_MHz": 0.541}, "O9": {"Vzz_1e21_V_per_m2": -2.94, "asymmetry": 0.32, "isotope": "17O", "quadrupole_coupling_size_MHz": 1.82, "highest_NQR_line_MHz": 0.535}, "O10": {"Vzz_1e21_V_per_m2": -3.72, "asymmetry": 0.7, "isotope": "17O", "quadrupole_coupling_size_MHz": 2.3, "highest_NQR_line_MHz": 0.64}, "O11": {"Vzz_1e21_V_per_m2": -5.17, "asymmetry": 0.4, "isotope": "17O", "quadrupole_coupling_size_MHz": 3.2, "highest_NQR_line_MHz": 0.932}, "O12": {"Vzz_1e21_V_per_m2": -4.48, "asymmetry": 0.31, "isotope": "17O", "quadrupole_coupling_size_MHz": 2.77, "highest_NQR_line_MHz": 0.817}}}, "ground_state": {"method": "r²SCAN+U", "program": "dft", "energy_above_hull_meV_per_atom": 17, "magnetic_order": "ferrimagnetic"}, "notes_on_the_results": {"notes": ["By Löwdin's projections, Bi1's p orbital along the axis of Vzz holds 0.62 electrons, and the two across it 0.53 each on average; Bi2's p orbital along the axis of Vzz holds 0.61 electrons, and the two across it 0.53 each on average; Bi3's p orbital along the axis of Vzz holds 0.62 electrons, and the two across it 0.53 each on average. These counts move charge from anions to cations, so they compare only between sites with like neighbours, and to about 0.03 electron. In our tests an imbalance of under 0.2 electron followed the gradient poorly.", "Where the asymmetry is near 1, Vzz's sign and axis say little.", "The remaining notes are on the crystal's structure and ground state.", "The electrons with a U may settle in several states, and this is the lowest that a search found in this cell."]}, "run_times": {"this_property": ["r²SCAN+U single point with electric field gradients (20 atoms, 168 k-points, spin-polarised, 800 eV cutoff): 3.1 min on 16 vCPUs (AMD EPYC).", "r²SCAN+U single point (20 atoms, 168 k-points, spin-polarised): 1.8 min on 16 vCPUs (AMD EPYC).", "Together these used 79 vCPU-minutes."]}}